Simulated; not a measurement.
{"formula": "Y2ZrCu4Si4", "space_group": "Immm", "property": "optical response and colour of a metal", "method": {"name": "r²SCAN", "program": "dft", "known_error": "In our tests on 21 metals, its reflectance near 633 nm missed the measured one by 4 percentage points in the median, but by 19 to 28 in copper, TiN and AuAl₂, and in an earlier test by 38 in VN."}, "notes": ["The spectrum is that of independent particles, without local fields or spin–orbit coupling. The free electrons' damping isn't calculated, but taken as 0.1 eV. The transitions between bands are smeared by 0.1 eV, and their lifetimes, which would smooth peaks and dips, are left out.", "A reflectance is a flat surface's at normal incidence, and the colour is that of its mirror reflection in daylight. They and ε are means over polarisations. The film is free-standing and has that mean ε, and the sunlight is AM1.5G. The sphere is far smaller than the wavelength, and a value for a range is a mean over photon energy. The dip is the lowest clear local minimum from 390 to 750 nm, and its place is only rough.", "r²SCAN puts the filled d bands of Cu too high, so any transitions from them begin too low, in a true metal by some tenths of an eV.", "The lowest plasmon is taken as the first energy at which ε₁ rises through zero with an ε₂ under 2, or under 5 if that zero is sharp. The strongest peak of energy loss can lie far higher. Over 8 eV ε₁ often grazes zero, so the plasmon can be many eV wide, and another zero could have counted. Its energy hasn't been tested against measurement."], "structure": {"cell": {"a": 4.099, "b": 6.405, "c": 13.443}, "sites": [["Y", "4i", 0, 0, 0.3702], ["Zr", "2b", 0, 0.5, 0.5], ["Cu", "8l", 0, 0.1893, 0.168], ["Si", "4g", 0, 0.3056, 0], ["Si", "4j", 0.5, 0, 0.2122]], "relaxed_in": "r²SCAN", "starting_structure": "a calculated one from the Open Quantum Materials Database"}, "values": {"unscreened_plasma_energy_of_free_electrons_eV": 3.25, "least_unscreened_plasma_energy_over_polarisations_eV": 2.84, "polarisation_of_plasmon_and_onset": "along a", "lowest_plasmon_eV": 16.23, "interband_onset_eV": null, "reflectance_percent": {"450 nm": 51, "550 nm": 50, "633 nm": 47, "650 nm": 47}, "permittivity_at_633_nm": {"ε1": 9.2, "ε2": 18}, "dip_in_reflectance": {"wavelength_nm": 720, "reflectance_percent": 46}, "interband_ε2": {"0.5 eV": 29, "0.75 eV": 24, "1 eV": 26, "1.25 eV": 26, "1.5 eV": 18, "2 eV": 18, "3 eV": 15, "5 eV": 11}, "colour_CIELAB": {"L*": 76, "a*": -2, "b*": -1, "C*": 2}, "sunlight_absorbed_by_an_opaque_piece_percent": 49, "daylight_through_a_10_nm_film_percent": 22, "width_of_hyperbolic_range_eV": 0.0, "absorption_of_a_small_sphere_in_water_um2_per_um3": {"400 to 700 nm": 12, "700 to 1350 nm": 5.6}, "mean_interband_ε2_from_800_to_2500_nm": 25}, "ground_state": {"method": "r²SCAN", "program": "dft", "energy_above_hull_meV_per_atom": 38, "magnetic_order": "none"}, "notes_on_the_results": {"notes": ["The free electrons' plasma energy is 3.25 eV (3.6 along a, 3.2 along b and 2.8 along c). The plasmon is given for light polarised along a, where the crystal conducts best. That polarisation's ε₁ first rises through zero at 0.84 eV, but with an ε₂ of 24 that is too damped to count as a plasmon. The lowest zero that is sharp, or has little loss, is the plasmon at 16.23 eV.", "For light polarised along a, the ε₂ of the transitions between bands is already over 1 at 0.3 eV, the lowest energy that is looked at, so no onset is given. A clear window, in which it stays under 1 just above the plasmon, is looked for only where the plasmon lies under 5 eV.", "At 633 nm, depending on the polarisation, it reflects 45% along a, 47% along b and 49% along c, a contrast of 4 points.", "The absorption of a small sphere of it in water has no strong, clear peak between 0.5 and 5 eV, but rises to 47 μm² per μm³ by 5 eV. The sphere's plasmon needs ε₁ near −3.5 and a small ε₂.", "From 2.71 eV to 3.58 eV, ε₁ is negative for one polarisation and positive for another, and that is the widest of several such stretches. But to count as hyperbolic it has to be larger in size than ε₂ in both, and no such range is 0.05 eV wide. Within that stretch it comes nearest at 2.88 eV, where ε is 3.1 + 15i along a, 0.58 + 19i along b and −2.8 + 15i along c."]}, "run_times": {"this_property": ["r²SCAN single point with independent-particle optics (11 atoms, 432 k-points, 133 bands, k·p interpolation between the k-points): 2.6 min on 4 vCPUs (AMD EPYC)."]}}